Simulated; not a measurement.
{"formula": "Eu2H5", "space_group": "I4_1/amd", "property": "band gap", "method": {"name": "HSE06, without phonons or spin–orbit coupling", "program": "dft", "known_error": "In our tests HSE06 and r²SCAN disagreed on which magnets are half-metals, as on Co₂MnSi and Co₂FeSi, and we have no test of one spin's gap against measurement."}, "notes": ["The run keeps the crystal's symmetry, so it could miss a gap that needs orbitals or charges to order.", "HSE06 exaggerates a metal's splitting of the spins, and can make a half-metal of one that really has no such gap, or no moments.", "The remaining notes are on the crystal's structure and ground state.", "r²SCAN can make the volume of a compound of divalent Eu 5% too small. It also binds trivalent Eu too weakly, by about 0.6 eV for each Eu atom beyond its usual error, in our test against measurement.", "r²SCAN can choose the wrong magnetic order in a metal."], "caution": "The crystal's structure or ground state is in some doubt; see the notes after the results.", "values": {"band_gap_eV": 0.0, "gap_of_one_spin_eV": 2.06}, "structure": {"origin_choice": 2, "cell": {"a": 5.491, "c": 10.751}, "sites": [["Eu", "8e", 0, 0.25, 0.1101], ["H", "4a", 0, 0.75, 0.125], ["H", "16f", 0.2816, 0, 0]], "relaxed_in": "r²SCAN", "starting_structure": "a calculated one, made by putting other elements into a structure from the Materials Project or the Crystallography Open Database and relaxing it with the learned potential PET-OMat"}, "ground_state": {"method": "r²SCAN", "program": "dft", "energy_above_hull_meV_per_atom": 0, "band_gap_eV": 0.0, "magnetic_order": "ferromagnetic"}, "notes_on_the_results": {"notes": ["It is a half-metal in HSE06: the minority spin has a gap of 2.06 eV, with the Fermi level about 1.2 eV above the gap's lower edge.", "In r²SCAN it is a half-metal too.", "The remaining notes are on the crystal's structure and ground state.", "Its Eu has a moment of about 6 μB, which marks it as trivalent, or nearly so. The real trivalent ion has no moment in its ground state, since its orbital moment, which is left out here, cancels its spin. r²SCAN also puts its one empty majority-spin 4f level at or just above the Fermi level, which closes any real gap or makes it far too narrow.", "r²SCAN puts europium's filled 4f states too high, which often closes a gap, and then makes its magnetic order unreliable. In that functional the crystal's electrons nearly fill whole bands, so the real one may well be a semiconductor."]}, "run_times": {"this_property": ["HSE06 single point with band energies, 2 runs (14 atoms, 5×5×5 k-mesh, bands at 11 k-points, spin-polarised): 3.7 to 5.5 min each on 16 vCPUs (AMD EPYC).", "PBEsol+U single point (14 atoms, 16 k-points, spin-polarised): 12 s on 4 vCPUs (Intel Xeon 6975P-C).", "PBEsol+U search for the lowest filling of the orbitals (14 atoms, 16 k-points, spin-polarised, light settings): 2.8 min on 4 vCPUs (Intel Xeon Platinum 8488C).", "PBEsol+U single point (14 atoms, 16 k-points, spin-polarised): 4 s on 4 vCPUs (Intel Xeon 6975P-C).", "Together these used 2.7 vCPU-hours."]}}